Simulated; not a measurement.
{"formula": "Mg2NiO3", "space_group": "C2/m", "property": "electronic permittivity and Born charges", "method": {"name": "HSE06 perturbation theory, with the ions held, on the structure from r²SCAN+U (U = 2.4 eV on Ni), in its magnetic order", "program": "dft", "known_error": "In our tests of HSE06 on 15 magnetic insulators, beside four in which it gave no value or didn't finish, the electronic permittivity was typically 6% from the measured one, and no crystal's mean error was much over 10%, except in two compounds of Eu, whose values were 20 and 51% too high."}, "notes": ["The indices and the reflectance, at normal incidence, hold well below the gap and above the vibrations, and the polarisability is by Clausius and Mossotti's relation. A single permittivity is a mean over directions, and the single index and the reflectance follow from the mean electronic permittivity. The principal indices are listed lowest first, and the birefringence is their spread.", "Tensors have x along a and y in the plane of a and b, and a Born tensor is that of the atom at its site's listed position, with a row for each direction of the field. An element's sites are numbered in the structure's order.", "The structure's stability wasn't tested in HSE06.", "The remaining notes are on the crystal's structure and ground state.", "In our tests on oxides of divalent Mn or Ni, the gap in r²SCAN with a U was mostly too narrow, by up to 1.8 eV.", "r²SCAN+U can choose the wrong magnetic order, or give one to a crystal that really has none."], "caution": "Some of these results are doubtful; see the notes after them.", "values": {"electronic_permittivity": 3.51, "refractive_index": 1.87, "principal_refractive_indices": [1.867, 1.876, 1.876], "birefringence": 0.01, "reflectance_below_the_gap": 0.092, "electronic_polarisability_Å3_per_formula_unit": 6.02, "electronic_permittivity_tensor": [[3.52, 0, 0], [0, 3.52, 0], [0, 0, 3.48]], "born_charges_e": [{"site": "Mg1", "mean": 2.13, "tensor": [[1.89, 0, -0.01], [0, 2.17, 0], [0.01, 0, 2.34]]}, {"site": "Mg2", "mean": 2.01, "tensor": [[2.17, 0, 0.01], [0, 2.16, 0], [0, 0, 1.7]]}, {"site": "Mg3", "mean": 2.13, "tensor": [[2.1, 0, 0.01], [0, 1.96, 0], [0, 0, 2.34]]}, {"site": "Ni", "mean": 1.89, "tensor": [[1.96, 0, 0], [0, 1.97, 0], [0, 0, 1.73]]}, {"site": "O1", "mean": -2.04, "tensor": [[-1.92, 0, -0.19], [0, -2.17, 0], [-0.17, 0, -2.05]]}, {"site": "O2", "mean": -2.03, "tensor": [[-2.09, -0.13, 0.09], [-0.09, -1.96, -0.16], [0.08, -0.14, -2.03]]}]}, "structure": {"cell": {"a": 5.144, "b": 8.91, "c": 5.127, "beta": 109.53}, "sites": [["Mg", "2a", 0, 0, 0], ["Mg", "2d", 0, 0.5, 0.5], ["Mg", "4g", 0, 0.3317, 0], ["Ni", "4h", 0, 0.1664, 0.5], ["O", "4i", 0.2524, 0, 0.7525], ["O", "8j", 0.25, 0.3341, 0.7524]], "relaxed_in": "r²SCAN+U (U = 2.4 eV on Ni)", "starting_structure": "a calculated one from the Alexandria database"}, "ground_state": {"method": "r²SCAN+U", "program": "dft", "energy_above_hull_meV_per_atom": 7, "magnetic_order": "antiferromagnetic"}, "notes_on_the_results": {"notes": ["The field's k-mesh was a little too coarse. So HSE06's response is corrected by half of the change that PBEsol+U shows from that mesh to a converged one, since HSE06's electronic permittivity changed by about that share in our tests. Uncorrected, the mean electronic permittivity is 3.48."]}, "run_times": {"this_property": ["HSE06 single point (24 atoms, 12 k-points, spin-polarised): 22 s on 16 vCPUs (AMD EPYC).", "HSE06 DFPT permittivity and Born charges with their ground state (24 atoms, 12 k-points, spin-polarised): 29 min on 16 vCPUs (AMD EPYC).", "PBEsol+U single point (24 atoms, 45 k-points, spin-polarised): 21 s on 4 vCPUs (AMD EPYC).", "PBEsol+U single point (24 atoms, 196 k-points, spin-polarised): 15 s on 16 vCPUs (AMD EPYC).", "PBEsol+U single point with band energies, 3 runs (24 atoms, 196 k-points, spin-polarised): from 19 s (bands at 66 k-points) to 28 s (bands at 79 k-points) on 16 vCPUs (AMD EPYC), summing to 69 s.", "PBEsol+U DFPT permittivity and Born charges with their ground state, 2 runs (24 atoms, spin-polarised): 73 s (12 k-points) and 5.6 min (45 k-points, 288-point k-mesh for the field's response in a reduced basis) on 16 vCPUs (AMD EPYC).", "Together these used 10 vCPU-hours."]}}